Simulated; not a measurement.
{"formula": "BaLa4Cu4FeO13", "space_group": "P4/m", "property": "lattice thermal conductivity", "of": {"temperature_K": 600}, "method": {"name": "the phonons' Boltzmann equation with three-phonon, four-phonon and isotope scattering but none by electrons or spins, and wave-like tunnelling between branches, on forces from r²SCAN+U", "program": "The DFT code, phono3py 4.13 and FourPhonon 1.3, with our own scripts for the force constants", "known_error": "In our tests near 300 K, some in PBEsol, crystals that were too anharmonic for this method or had imaginary modes came out at 0.3 to 4 times the measured value."}, "notes": ["The crystal is taken as perfectly ordered, and any mixing of its elements on one kind of site, as in a solid solution, would usually lower the conductivity, and greatly if their masses differ widely.", "An element's sites are numbered in the order in which the structure lists them.", "The supercells' electrons are smeared by 0.2 eV, which weakens any anomaly that comes from the Fermi surface.", "Wavevectors q are in the reciprocal axes of the conventional cell.", "The remaining notes are on the crystal's structure and ground state.", "r²SCAN+U can choose the wrong magnetic order, or give one to a crystal that really has none."], "caution": "Some of these results are doubtful; see the notes after them.", "values": {"conductivity_W_per_m_K": null}, "structure": {"cell": {"a": 8.601, "c": 3.917}, "sites": [["Ba", "1a", 0, 0, 0], ["La", "4j", 0.2114, 0.3741, 0], ["Cu", "4k", 0.0883, 0.6686, 0.5], ["Fe", "1d", 0.5, 0.5, 0.5], ["O", "1c", 0.5, 0.5, 0], ["O", "4j", 0.0877, 0.6587, 0], ["O", "4k", 0.1056, 0.2342, 0.5], ["O", "4k", 0.2763, 0.5568, 0.5]], "relaxed_in": "r²SCAN+U (U = 2.5 eV on Fe)", "starting_structure": "a calculated one from the Open Quantum Materials Database"}, "ground_state": {"method": "r²SCAN+U", "program": "dft", "energy_above_hull_meV_per_atom": 0, "magnetic_order": "antiferromagnetic"}, "notes_on_the_results": {"notes": ["The conductivity isn't settled, since at 600 K the calculated widths of its phonons are on average 8.9% of their frequencies, and we trust this perturbation theory only up to 8%. The fitted force constants give no imaginary phonon.", "The solution itself came to 1.70 W/(m K), as a mean over directions. That and the figures below may be far off, and count as no values. In our tests, crystals that were too anharmonic mostly came out at 0.4 to 0.9 times their measured conductivities, but CuI at 4 times. The force constants were fitted to the forces in 32 randomly displaced supercells, without the long-range forces of Born charges, which need a gap.", "By direction, the solution came to 1.36 W/(m K) in the plane of a and b, and 2.40 along c.", "The forces are those of the antiferromagnetic state that was calculated, at 0 K. Heat that the spins carry is left out, and so is their scattering of phonons. That scattering would lower the lattice's part, above all where the spins are disordered. In r²SCAN+U the crystal has no gap, or one of under 0.1 eV. Heat that electrons carry, which is most of a good metal's, is left out, and so is their scattering of phonons. In our test, InAs, InSb and black phosphorus, whose calculated gaps are under 0.1 eV, came within 13% of their measured conductivities. Cu, TiC and θ-TaN came within 15% of the lattice's part in published calculations that have that scattering, but W was 4 times as high. Al was about 2 to 3.5 times as high as published even without it. TiN, HfN, TaC and NbC, which were checked for their high values, were 4 to 9 times as high as published lattice parts.", "The heat capacity is 3.14 MJ/(m³ K). In displacements as large as classical thermal motion's, the cubic forces are 24% of the harmonic ones. The strongest bonds set that figure, which says little of a loosely held atom. Over all the modes, most of which carry little heat, the phonons' widths are on average 8.9% of their frequencies. Four-phonon collisions make 13% of the scattering of those that carry the heat.", "Half of the heat is carried by phonons below 59 cm⁻¹, and nine tenths below 396, in a spectrum that reaches 705 and whose widest gap runs from 605 to 658. Half is carried by free paths of over 6.1 nm, in modes that hold 0.62% of the heat capacity. Half is carried by phonons that are faster than 2.8 km/s, and half by those that live longer than 2.2 ps. These medians follow whichever modes still carry the heat, so more scattering can raise them.", "By frequency, in steps of 50 cm⁻¹ from zero, the shares of the heat are 43, 25, 5, 5, 4, 2, 2, 4, 3 and 3%, with 2% above 500. By branch, counted from the lowest at each wavevector, the first 6 carry 20, 27, 9, 6, 3 and 1%, and the other 63 together 34%.", "These are the 8 modes with the largest shares of the heat on this mesh of 275 wavevectors, each with its number of equivalent wavevectors, its frequency, speed and lifetime, and their joint share: branch 2 at q = (1/5, 0, 0), ×4, 25 cm⁻¹, 3.1 km/s, 21 ps, 7.6%; branch 3 at q = (1/5, 0, 0), ×4, 42 cm⁻¹, 5.1 km/s, 4.8 ps, 4.9%; branch 1 at q = (1/5, 0, 0), ×4, 23 cm⁻¹, 3.2 km/s, 10 ps, 4.1%; branch 2 at q = (1/5, 0, 1/11), ×8, 36 cm⁻¹, 3.1 km/s, 6.0 ps, 3.8%; branch 2 at q = (0, 0, 1/11), ×2, 25 cm⁻¹, 3.1 km/s, 18 ps, 3.4%; branch 1 at q = (0, 0, 1/11), ×2, 25 cm⁻¹, 3.1 km/s, 18 ps, 3.4%; branch 1 at q = (1/5, 0, 1/11), ×8, 33 cm⁻¹, 3.0 km/s, 5.3 ps, 3.1%; branch 2 at q = (1/5, 1/5, 0), ×4, 35 cm⁻¹, 2.9 km/s, 10 ps, 2.9%. The modes nearest Γ also stand for the longer waves that the mesh misses, so their shares, and those of the lowest frequencies, depend on the mesh.", "It would be 10% higher without four-phonon scattering, the same with one isotope of each element, and the same by relaxation times, which treat every collision as resisting the flow. Tunnelling between modes gives 42% of it, or 0.71 W/(m K), which is left out of the shares of the heat above. Our own correction for the longest sound waves, which phono3py's mesh samples poorly, gives 10% of the conductivity. In grains of 100 nm, whose walls scatter every phonon, it is 1.56 W/(m K), or 92% as much. Of the heat in those grains, tunnelling aside, half is carried below 66 cm⁻¹ and nine tenths below 403, and the lowest three branches carry 49%. With the bulk crystal's tunnelling, the conductivity within such a grain is 1.22 W/(m K) along a, 1.22 along b and 2.24 along c. Tunnelling isn't calculated again for the mean values without four-phonon scattering, with one isotope of each element and in grains, but is held at 0.71 W/(m K).", "By the fitted force constants, the lowest optical mode at Γ is 55 cm⁻¹, moving the atoms mostly along c, with 88% of its kinetic energy on Ba; and the lowest mode of the waves that double the cell, at A, is 47 cm⁻¹, with 60% of its kinetic energy on O (23% on O4 and 18% on O2) and 31% on La.", "At 600 K its phonons are strongly damped. Heat then also shifts their frequencies, which is left out, and can change the value by a third or more.", "A separate calculation of its harmonic spectrum, by frozen waves, found no imaginary mode at its own wavevectors.", "The remaining notes are on the crystal's structure and ground state.", "The ground state's Fermi level lies about 0.3 eV below a gap of about 0.5 eV, with 2 holes between them for every 46 atoms.", "The crystal comes out as a metal with its U, which suits insulators: a U favours moments, and an order of charges or orbitals that would open a gap can be missed."]}, "run_times": {"this_property": ["Drawing of randomly displaced supercells: 5 s on 4 vCPUs (AMD EPYC).", "r²SCAN+U single point, 28 runs (spin-polarised): from 7.0 min (184 atoms, 12 k-points) to 27 min (230 atoms, 2×2×2 k-mesh) on 32 vCPUs, summing to 6.2 h.", "r²SCAN+U single point, 8 runs (spin-polarised): from 7.8 min (138 atoms, 16 k-points) to 19 min (138 atoms, 18 k-points) on 16 vCPUs (AMD EPYC), summing to 91 min.", "phono3py and FourPhonon, phonon Boltzmann transport with three-phonon scattering and randomly sampled four-phonon processes, after a fit of force constants to given forces (23 atoms, 275 three-phonon q-points): 3.9 min on 16 vCPUs (Intel Xeon).", "Together these used 223 vCPU-hours."]}}